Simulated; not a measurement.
{"formula": "CuSO4·H2O", "space_group": "P-1", "property": "shifts of the vibrations at Γ with pressure", "method": {"name": "harmonic modes at Γ, from force constants by displacements in r²SCAN, in cells with 2% less and more volume, with the shape and atoms relaxed, in the same magnetic order", "program": "The DFT code, with our own scripts for the modes and their slopes", "known_error": "We haven't tested a magnet's slopes against measurement, but in 14 insulators without moments, half of 62 measured slopes, all under 10 cm⁻¹ per GPa, were met within 0.4."}, "notes": ["A Grüneisen parameter is −d ln ν/d ln V, and a slope is that times the frequency over the bulk modulus, both at zero pressure and 0 K.", "In our tests, two codes' Grüneisen parameters differed by up to 0.15 for lines above 170 cm⁻¹, and mostly by up to 0.4 for those from 90 to 150, and none under 90 was compared. For a line near 90 cm⁻¹ that pressure softens fast, they were −5.9 and −4.4.", "Polar modes are taken at their transverse frequencies.", "The cell's angles change too, so the axes' changes needn't add up to the volume's.", "The remaining notes are on the crystal's structure and ground state.", "r²SCAN can choose the wrong magnetic order, or give one to a crystal that really has none."], "caution": "The crystal's structure or ground state is in some doubt; see the notes after the results.", "structure": {"cell": {"a": 5.002, "b": 5.213, "c": 7.647, "alpha": 110.36, "beta": 107.89, "gamma": 87.95}, "sites": [["Cu", "1a", 0, 0, 0], ["Cu", "1h", 0.5, 0.5, 0.5], ["H", "2i", 0.006, 0.451, 0.6746], ["H", "2i", 0.1915, 0.58, 0.2111], ["S", "2i", 0.3879, 0.0796, 0.7611], ["O", "2i", 0.1493, 0.4635, 0.2787], ["O", "2i", 0.254, 0.1778, 0.918], ["O", "2i", 0.2792, 0.211, 0.6156], ["O", "2i", 0.301, 0.8394, 0.1487], ["O", "2i", 0.338, 0.7768, 0.6746]], "relaxed_in": "r²SCAN", "starting_structure": "a measured one from the Crystallography Open Database"}, "values": {"highest_mode_slope_cm-1_per_GPa": 17.5, "highest_mode_gruneisen_parameter": 0.22, "least_gruneisen_parameter_of_modes_from_50_cm-1": null, "modes": [{"frequency_cm-1": 83, "symmetry": "Ag", "allowed_in": "Raman", "gruneisen_parameter": 0.8, "slope_cm-1_per_GPa": 1.5, "kinetic_energy_and_motion": "O 85%"}, {"frequency_cm-1": 95, "symmetry": "Au", "allowed_in": "infrared", "gruneisen_parameter": 1.1, "slope_cm-1_per_GPa": 2.5, "kinetic_energy_and_motion": "Cu 66%, O 32%"}, {"frequency_cm-1": 111, "symmetry": "Au", "allowed_in": "infrared", "gruneisen_parameter": 0.8, "slope_cm-1_per_GPa": 2.2, "kinetic_energy_and_motion": "Cu 48%, O 48%"}, {"frequency_cm-1": 115, "symmetry": "Ag", "allowed_in": "Raman", "gruneisen_parameter": 0.7, "slope_cm-1_per_GPa": 1.8, "kinetic_energy_and_motion": "O 88%; turns SO₄ groups"}, {"frequency_cm-1": 130, "symmetry": "Au", "allowed_in": "infrared", "gruneisen_parameter": 1.2, "slope_cm-1_per_GPa": 3.7, "kinetic_energy_and_motion": "Cu 52%, O 42%"}, {"frequency_cm-1": 131, "symmetry": "Ag", "allowed_in": "Raman", "gruneisen_parameter": 1.4, "slope_cm-1_per_GPa": 4.2, "kinetic_energy_and_motion": "O 78%, S 21%; shifts SO₄ groups"}, {"frequency_cm-1": 135, "symmetry": "Au", "allowed_in": "infrared", "gruneisen_parameter": 1.4, "slope_cm-1_per_GPa": 4.5, "kinetic_energy_and_motion": "Cu 57%, O 42%"}, {"frequency_cm-1": 160, "symmetry": "Ag", "allowed_in": "Raman", "gruneisen_parameter": 0.6, "slope_cm-1_per_GPa": 2.2, "kinetic_energy_and_motion": "O 75%, S 21%; shifts SO₄ groups"}, {"frequency_cm-1": 179, "symmetry": "Au", "allowed_in": "infrared", "gruneisen_parameter": 0.15, "slope_cm-1_per_GPa": 0.7, "kinetic_energy_and_motion": "O 65%, Cu 30%"}, {"frequency_cm-1": 193, "symmetry": "Au", "allowed_in": "infrared", "gruneisen_parameter": 0.15, "slope_cm-1_per_GPa": 0.7, "kinetic_energy_and_motion": "O 59%, Cu 37%"}, {"frequency_cm-1": 215, "symmetry": "Ag", "allowed_in": "Raman", "gruneisen_parameter": 0.91, "slope_cm-1_per_GPa": 4.6, "kinetic_energy_and_motion": "O 94%"}, {"frequency_cm-1": 242, "symmetry": "Au", "allowed_in": "infrared", "gruneisen_parameter": 1.13, "slope_cm-1_per_GPa": 6.5, "kinetic_energy_and_motion": "O 70%, Cu 18%; shifts H₂O groups"}, {"frequency_cm-1": 249, "symmetry": "Ag", "allowed_in": "Raman", "gruneisen_parameter": 0.91, "slope_cm-1_per_GPa": 5.3, "kinetic_energy_and_motion": "O 89%"}, {"frequency_cm-1": 260, "symmetry": "Ag", "allowed_in": "Raman", "gruneisen_parameter": 0.8, "slope_cm-1_per_GPa": 4.9, "kinetic_energy_and_motion": "O 85%; shifts H₂O groups"}, {"frequency_cm-1": 266, "symmetry": "Au", "allowed_in": "infrared", "gruneisen_parameter": 0.64, "slope_cm-1_per_GPa": 4.0, "kinetic_energy_and_motion": "O 55%, Cu 34%"}, {"frequency_cm-1": 282, "symmetry": "Ag", "allowed_in": "Raman", "gruneisen_parameter": 1.04, "slope_cm-1_per_GPa": 6.9, "kinetic_energy_and_motion": "O 82%"}, {"frequency_cm-1": 291, "symmetry": "Au", "allowed_in": "infrared", "gruneisen_parameter": 0.84, "slope_cm-1_per_GPa": 5.8, "kinetic_energy_and_motion": "O 67%, Cu 22%"}, {"frequency_cm-1": 314, "symmetry": "Au", "allowed_in": "infrared", "gruneisen_parameter": 0.61, "slope_cm-1_per_GPa": 4.5, "kinetic_energy_and_motion": "O 51%, Cu 39%"}, {"frequency_cm-1": 343, "symmetry": "Au", "allowed_in": "infrared", "gruneisen_parameter": 0.5, "slope_cm-1_per_GPa": 4.1, "kinetic_energy_and_motion": "O 48%, Cu 44%; stretches Cu–O"}, {"frequency_cm-1": 372, "symmetry": "Ag", "allowed_in": "Raman", "gruneisen_parameter": 0.32, "slope_cm-1_per_GPa": 2.8, "kinetic_energy_and_motion": "O 91%; shifts H₂O groups"}, {"frequency_cm-1": 409, "symmetry": "Ag", "allowed_in": "Raman", "gruneisen_parameter": 0.15, "slope_cm-1_per_GPa": 1.5, "kinetic_energy_and_motion": "O 99%; bends SO₄ groups"}, {"frequency_cm-1": 418, "symmetry": "Au", "allowed_in": "infrared", "gruneisen_parameter": 0.27, "slope_cm-1_per_GPa": 2.6, "kinetic_energy_and_motion": "O 95%; bends SO₄ groups"}, {"frequency_cm-1": 435, "symmetry": "Au", "allowed_in": "infrared", "gruneisen_parameter": 0.25, "slope_cm-1_per_GPa": 2.5, "kinetic_energy_and_motion": "O 68%, Cu 27%; shifts H₂O groups"}, {"frequency_cm-1": 486, "symmetry": "Ag", "allowed_in": "Raman", "gruneisen_parameter": 0.32, "slope_cm-1_per_GPa": 3.6, "kinetic_energy_and_motion": "O 52%, H 45%"}, {"frequency_cm-1": 501, "symmetry": "Au", "allowed_in": "infrared", "gruneisen_parameter": null, "slope_cm-1_per_GPa": null, "kinetic_energy_and_motion": "H 74%, O 21%; turns H₂O groups"}, {"frequency_cm-1": 522, "symmetry": "Ag", "allowed_in": "Raman", "gruneisen_parameter": 0.07, "slope_cm-1_per_GPa": 0.9, "kinetic_energy_and_motion": "O 52%, H 47%"}, {"frequency_cm-1": 537, "symmetry": "Au", "allowed_in": "infrared", "gruneisen_parameter": 0.32, "slope_cm-1_per_GPa": 4.0, "kinetic_energy_and_motion": "O 76%; bends SO₄ groups"}, {"frequency_cm-1": 581, "symmetry": "Au", "allowed_in": "infrared", "gruneisen_parameter": 0.27, "slope_cm-1_per_GPa": 3.7, "kinetic_energy_and_motion": "O 81%, S 18%; bends SO₄ groups"}, {"frequency_cm-1": 592, "symmetry": "Ag", "allowed_in": "Raman", "gruneisen_parameter": 0.27, "slope_cm-1_per_GPa": 3.8, "kinetic_energy_and_motion": "O 78%, S 21%; bends SO₄ groups"}, {"frequency_cm-1": 607, "symmetry": "Ag", "allowed_in": "Raman", "gruneisen_parameter": 0.08, "slope_cm-1_per_GPa": 1.1, "kinetic_energy_and_motion": "O 74%, S 24%; bends SO₄ groups"}, {"frequency_cm-1": 613, "symmetry": "Au", "allowed_in": "infrared", "gruneisen_parameter": 0.04, "slope_cm-1_per_GPa": 0.6, "kinetic_energy_and_motion": "O 71%, S 26%; bends SO₄ groups"}, {"frequency_cm-1": 651, "symmetry": "Ag", "allowed_in": "Raman", "gruneisen_parameter": 0.22, "slope_cm-1_per_GPa": 3.3, "kinetic_energy_and_motion": "O 75%, S 23%; bends SO₄ groups"}, {"frequency_cm-1": 663, "symmetry": "Au", "allowed_in": "infrared", "gruneisen_parameter": 0.23, "slope_cm-1_per_GPa": 3.6, "kinetic_energy_and_motion": "O 70%, S 24%; bends SO₄ groups"}, {"frequency_cm-1": 860, "symmetry": "Au", "allowed_in": "infrared", "gruneisen_parameter": -0.06, "slope_cm-1_per_GPa": -1.3, "kinetic_energy_and_motion": "H 85%; turns H₂O groups"}, {"frequency_cm-1": 872, "symmetry": "Ag", "allowed_in": "Raman", "gruneisen_parameter": 0.06, "slope_cm-1_per_GPa": 1.3, "kinetic_energy_and_motion": "H 91%; turns H₂O groups"}, {"frequency_cm-1": 913, "symmetry": "Au", "allowed_in": "infrared", "gruneisen_parameter": 0.47, "slope_cm-1_per_GPa": 10.1, "kinetic_energy_and_motion": "H 91%; turns H₂O groups"}, {"frequency_cm-1": 931, "symmetry": "Ag", "allowed_in": "Raman", "gruneisen_parameter": 0.58, "slope_cm-1_per_GPa": 12.6, "kinetic_energy_and_motion": "H 88%; turns H₂O groups"}, {"frequency_cm-1": 985, "symmetry": "Ag", "allowed_in": "Raman", "gruneisen_parameter": 0.17, "slope_cm-1_per_GPa": 3.9, "kinetic_energy_and_motion": "O 82%, S 18%; stretches S–O"}, {"frequency_cm-1": 988, "symmetry": "Au", "allowed_in": "infrared", "gruneisen_parameter": 0.18, "slope_cm-1_per_GPa": 4.1, "kinetic_energy_and_motion": "O 86%; stretches S–O"}, {"frequency_cm-1": 1033, "symmetry": "Ag", "allowed_in": "Raman", "gruneisen_parameter": 0.2, "slope_cm-1_per_GPa": 4.9, "kinetic_energy_and_motion": "O 71%, S 24%; stretches S–O"}, {"frequency_cm-1": 1044, "symmetry": "Au", "allowed_in": "infrared", "gruneisen_parameter": 0.23, "slope_cm-1_per_GPa": 5.7, "kinetic_energy_and_motion": "O 67%, S 30%; stretches S–O antisymmetrically"}, {"frequency_cm-1": 1085, "symmetry": "Au", "allowed_in": "infrared", "gruneisen_parameter": 0.23, "slope_cm-1_per_GPa": 5.9, "kinetic_energy_and_motion": "O 58%, S 40%; stretches S–O antisymmetrically"}, {"frequency_cm-1": 1112, "symmetry": "Ag", "allowed_in": "Raman", "gruneisen_parameter": 0.1, "slope_cm-1_per_GPa": 2.7, "kinetic_energy_and_motion": "O 58%, S 42%; stretches S–O antisymmetrically"}, {"frequency_cm-1": 1160, "symmetry": "Au", "allowed_in": "infrared", "gruneisen_parameter": 0.16, "slope_cm-1_per_GPa": 4.4, "kinetic_energy_and_motion": "O 55%, S 43%; stretches S–O antisymmetrically"}, {"frequency_cm-1": 1183, "symmetry": "Ag", "allowed_in": "Raman", "gruneisen_parameter": 0.16, "slope_cm-1_per_GPa": 4.6, "kinetic_energy_and_motion": "O 54%, S 44%; stretches S–O antisymmetrically"}, {"frequency_cm-1": 1646, "symmetry": "Au", "allowed_in": "infrared", "gruneisen_parameter": -0.12, "slope_cm-1_per_GPa": -4.5, "kinetic_energy_and_motion": "H 93%; bends H₂O groups"}, {"frequency_cm-1": 1654, "symmetry": "Ag", "allowed_in": "Raman", "gruneisen_parameter": -0.13, "slope_cm-1_per_GPa": -5.2, "kinetic_energy_and_motion": "H 93%; bends H₂O groups"}, {"frequency_cm-1": 3320, "symmetry": "Au", "allowed_in": "infrared", "gruneisen_parameter": -0.37, "slope_cm-1_per_GPa": -28.7, "kinetic_energy_and_motion": "H 94%; stretches O–H"}, {"frequency_cm-1": 3323, "symmetry": "Ag", "allowed_in": "Raman", "gruneisen_parameter": -0.37, "slope_cm-1_per_GPa": -29.1, "kinetic_energy_and_motion": "H 94%; stretches O–H"}, {"frequency_cm-1": 3454, "symmetry": "Ag", "allowed_in": "Raman", "gruneisen_parameter": 0.21, "slope_cm-1_per_GPa": 17.2, "kinetic_energy_and_motion": "H 94%; stretches O–H"}, {"frequency_cm-1": 3454, "symmetry": "Au", "allowed_in": "infrared", "gruneisen_parameter": 0.22, "slope_cm-1_per_GPa": 17.5, "kinetic_energy_and_motion": "H 94%; stretches O–H"}], "bulk_modulus_GPa": 42, "percent_change_of_axes_for_1_percent_of_volume": {"a": 0.1, "b": 0.37, "c": 0.42}}, "ground_state": {"method": "r²SCAN", "program": "dft", "energy_above_hull_meV_per_atom": 0, "magnetic_order": "antiferromagnetic"}, "notes_on_the_results": {"notes": ["The line at 501 cm⁻¹ moves too unevenly on the two sides to have a single slope. Squeezing and stretching give Grüneisen parameters of 0.47 and 0.10. Any other figure for such a line is the mean of the two sides', and counts as no value.", "A separate calculation of its harmonic spectrum, by frozen waves, found no imaginary mode at its own wavevectors.", "The remaining notes are on the crystal's structure and ground state.", "Without a U, the gap in r²SCAN of a compound with moments on an open d shell can be several times too narrow."]}, "run_times": {"this_property": ["r²SCAN relaxation in a fixed cell, 11 runs (36 atoms, 120 k-points, spin-polarised): from 55 s (2 steps) to 3.4 min (7 steps) on 16 vCPUs (AMD EPYC), summing to 22 min.", "r²SCAN finite-difference Γ-point phonons with their ground state, 3 runs (36 atoms, 60 k-points, spin-polarised): 23 to 28 min each on 16 vCPUs, summing to 80 min.", "Together these used 27 vCPU-hours."]}}